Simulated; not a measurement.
{"formula": "Hf3Se", "space_group": "I-4", "property": "relaxed structure and formation energy", "method": {"name": "r²SCAN", "program": "dft", "known_error": "On compounds other than oxides and halides in our tests, it missed measured formation enthalpies by 0.06 eV per atom and volumes by 1.6% on average. Its competing phases and elements may have used any of our builds. Put on one zero, their energies agreed within 0.13 meV per atom in nine of ten, but about one magnetic run in fifty ended in another state."}, "notes": ["A learned potential took the relaxation's first steps, and DFT finished it. No distortion of lower symmetry was looked for, except any that an order of spins or orbitals brings, so the crystal may be unstable against one.", "The values with spin–orbit coupling rest on a further run, with no atom moved. All the others leave it out.", "The hull is built from a list of measured and predicted phases of these elements, in the same method. Most of those were relaxed by a learned potential and then loosely by DFT, which in a few left the potential's cell as it was.", "In our tests the cohesive energies of 22 transition metals missed by 0.4 eV per atom on average, and a compound carries its elements' errors in proportion.", "The states at the Fermi level are averaged over about 0.1 eV.", "A label such as Hf1 counts that element's sites, in the structure's order.", "The formation energy is relative to hcp Hf and trigonal Se.", "Our list of phases has no other structure of this formula, so none was compared."], "structure": {"cell": {"a": 10.959, "c": 5.318}, "sites": [["Hf", "8g", 0.0201, 0.1382, 0.2299], ["Hf", "8g", 0.085, 0.6034, 0.0315], ["Hf", "8g", 0.1825, 0.717, 0.5025], ["Se", "8g", 0.0363, 0.2109, 0.7258]], "relaxed_in": "r²SCAN", "before_relaxation": {"source": "a calculated one from the Alexandria database", "space_group": "I-4", "cell": {"a": 10.983, "c": 5.343}, "sites": [["Hf", "8g", 0.02, 0.139, 0.2298], ["Hf", "8g", 0.0852, 0.6038, 0.0317], ["Hf", "8g", 0.1831, 0.7167, 0.5028], ["Se", "8g", 0.0352, 0.2107, 0.726]]}}, "values": {"formation_energy_eV_per_atom": -0.622, "energy_above_hull_meV_per_atom": 77, "cohesive_energy_eV_per_atom": 6.03, "band_gap_eV": 0.0, "states_at_fermi_level_per_eV_per_atom": 0.61, "unenhanced_sommerfeld_coefficient_mJ_per_K2_per_mol_of_atoms": 1.45, "density_g_per_cm3": 12.78, "volume_Å3_per_atom": 19.96, "magnetic_order": "none", "formation_energy_with_spin_orbit_eV_per_atom": -0.623, "band_gap_with_spin_orbit_eV": 0.0, "states_at_fermi_level_with_spin_orbit_per_eV_per_atom": 0.62, "dimensions_of_bonding": 3, "is_polar": false, "nearest_neighbours_Å": {"Hf–Se": 2.72}, "neighbours": {"Hf1": "4 Se at 2.76 to 2.84 Å and 10 Hf at 3.06 to 3.60 Å", "Hf2": "2 Se at 2.72 and 2.92 Å and 12 Hf at 2.93 to 3.64 Å", "Hf3": "3 Se (1 at 2.72, 1 at 2.79 and 1 at 2.98 Å) and 10 Hf at 2.99 to 3.46 Å", "Se": "9 Hf at 2.72 to 2.98 Å"}, "lowest_mixture_of_other_formulas": [{"formula": "Hf2Se", "space_group": "P6_3/mmc", "share_of_atoms": 0.75, "formation_energy_eV_per_atom": -0.932, "structure_is_from": "the Materials Project"}, {"formula": "Hf", "share_of_atoms": 0.25}], "energy_above_that_mixture_meV_per_atom": 77}, "notes_on_the_results": {"notes": ["Through its 4 Se, Hf1 shares edges with 7 Hf, and corners with 18 Hf (Hf–Se–Hf 69 to 146°). Through its 2 Se, Hf2 shares an edge with 1 Hf, and corners with 14 Hf (Hf–Se–Hf 69 to 146°). Through its 3 Se, Hf3 shares edges with 3 Hf, and corners with 18 Hf (Hf–Se–Hf 66 to 140°).", "No lower state came from starting with parallel or opposed spins."]}, "run_times": {"relaxation_and_ground_state": ["The learned potential PET-MAD, first guess at the structure, which DFT may not use (16 atoms): 13 s on 4 vCPUs (AMD EPYC).", "r²SCAN single point, 3 runs (16 atoms): from 53 s (160 k-points, light settings) to 82 s (192 k-points, light settings) on 4 vCPUs (Intel Xeon), summing to 3.5 min.", "r²SCAN single point, 10 runs: from 38 s (16 atoms, 160 k-points, spin-polarised, light settings) to 5.8 min (32 atoms, 96 k-points, spin-polarised, light settings) on 16 vCPUs (Intel Xeon), summing to 16 min.", "r²SCAN relaxation (16 atoms, 160 k-points, 6 steps): 51 s on 16 vCPUs (Intel Xeon).", "r²SCAN single point with band energies (16 atoms, 160 k-points, bands at 101 k-points): 63 s on 16 vCPUs (Intel Xeon).", "r²SCAN single point with density of states (16 atoms, 81 k-points, 648-point k-mesh for the density of states): 36 s on 16 vCPUs (Intel Xeon).", "r²SCAN+SOC single point with density of states (16 atoms, 81 k-points, 648-point k-mesh for the density of states): 3.8 min on 16 vCPUs (Intel Xeon).", "Together these used 6.1 vCPU-hours."]}}